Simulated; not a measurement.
{"property": "migration barrier of a dopant or an impurity", "host": "SiC", "host_structure": "3C", "guest": "Pd", "defect": "interstitial Pd", "charge": 1, "unpaired_electrons": 1, "choice_of_charge": "A rough first look in r²SCAN tried the charges +2, +1 and 0. This one was taken as the lowest of those over part of the gap. It needn't be the stable one at a given Fermi level.", "definition": "The highest point of the lowest path that was found on which the guest can travel without end in at least one direction, counted from the defect's lowest form (a form is a relaxed local minimum), at a fixed charge and spin. As for diffusion in equilibrium, the path needn't pass through that form, though a guest that starts there has to get out of it first. The guest may take a host atom's site while that atom stays beside it (within 3.3 Å for the lowest form, unless the path has a lower one, and about 4.7 Å on the way, or 0.3 Å more in the larger cell). It leaves out the energy to form the defect, and any trapping at others.", "method": "Plane-wave PAW DFT in our DFT code, on the host's r²SCAN lattice, with the supercell fixed and all atoms free. Forms were relaxed from many starts and joined by climbing-image elastic bands, in r²SCAN at 420 eV, in 128 sites with one mean-value k-point. The search then went on from its low forms and hops in 250 sites with one mean-value k-point. In all it took 63 relaxations and 52 bands in r²SCAN. r²SCAN's barrier is from single points on the deciding structures, at 520 eV with 2×2×2 k-points. HSE06's adds to each of those the change from r²SCAN to HSE06 in the 128-site cell, where both relaxed the forms and the bands. HSE06 had no search of its own. The number of unpaired electrons was held, and a path on which it changes could be lower. A charged cell has a uniform background, and no correction, which would nearly cancel in a barrier. There is no zero-point, thermal, spin–orbit or added dispersion term.", "known_errors": "Against measured barriers of interstitials, r²SCAN missed 13 in covalent semiconductors, mostly silicon, by 0.11 eV on average (at worst 0.75 too low); 5 of H, Li and He in TiO₂, SnO₂ and In₂O₃ by 0.42 eV on average (at worst 1.15 too low); and 10 loosely measured ones, most in nitrides, by 0.43 eV on average (at worst 1.15 too low). HSE06 did about as well. None was of a halogen or in HfO₂, ZrO₂ or Al₂O₃, and a measured barrier can include trapping or be along a harder direction. The search can miss a lower form or path. A second one, with other random starts and twice the effort, moved 3 of 97 barriers by over 0.1 eV. VASP, on the same structures, came within 0.02 eV of 18 r²SCAN barriers of closed-shell defects in hosts with a gap, on average, and 0.11 at worst.", "migration_barrier_eV": {"r2SCAN": 1.5, "HSE06": 1.52}, "r2SCAN_barrier_is_for_travel": "in all three dimensions", "directions": {"about": "These are r²SCAN's as relaxed, and those by extent count from form A. Directions and planes are in the conventional cell, and stand for their equivalents, which together may span more dimensions than one path does. All but the lowest had a lighter search, and so are upper bounds.", "r2SCAN_barriers_by_extent_of_travel_eV": {"in all three dimensions": 1.51}}, "path": {"about": "Structures and energies here are r²SCAN's as relaxed, before the final single points, and energies count from form A. A letter stands for all of a form's copies by symmetry, and a hop may be taken either way. Up to five of the lowest forms are listed, with those on the path. Other atoms than those named may lie well off their sites.", "forms": {"A": {"r2SCAN_energy_eV": 0.0, "is": "Pd between the sites. Nearest to the guest are 2 C at 1.97 to 2.03 Å, 5 Si at 2.15 to 2.42 Å and 2 C at 2.23 Å."}, "B": {"r2SCAN_energy_eV": 1.16, "is": "Pd 0.4 Å from a site of C, with a displaced C atom 3.1 Å from it. Nearest to the guest are 4 Si at 2.22 to 2.25 Å and 1 C at 2.27 Å."}, "C": {"r2SCAN_energy_eV": 1.22, "is": "Pd 0.3 Å from a site of Si, with a displaced Si atom 2.2 Å from it. Nearest to the guest are 2 C at 2.03 Å, 1 Si at 2.17 Å and 2 C at 2.34 to 2.40 Å."}, "D": {"r2SCAN_energy_eV": 1.3, "is": "Pd between the sites. Nearest to the guest are 4 Si at 2.14 Å and 6 C at 2.24 to 2.34 Å."}}, "hops": [{"hop": 1, "between": ["A", "D"], "largest_moves": "Pd by 1.7 Å", "r2SCAN_energies_along_it_eV": [0.03, 0.49, 1.25, 1.51, 1.41, 1.3], "is_the_highest": true, "its_moments_or_occupations_change_on_the_way": true}], "a_sequence_of_hops_that_repeats": [1, 1], "at_the_highest_saddle": "Nearest to the guest are 6 C at 2.08 to 2.57 Å and 4 Si at 2.09 to 2.30 Å."}, "r2SCAN_as_relaxed_by_sites_in_the_supercell_eV": {"128": 1.51, "250": 1.51, "128, for the larger cell's form and saddle": 1.55}, "structures": {"about": "The cells are the host's r²SCAN ones. The atoms are those within 4.5 Å of the guest, in Å from it, as r²SCAN relaxed them. The saddle needn't lie beside the lowest form.", "space_group": "F-43m (216)", "conventional_cell_ang": [[4.356, 0.0, 0.0], [0.0, 4.356, 0.0], [0.0, 0.0, 4.356]], "supercell_ang": [[0.0, 10.891, 10.891], [10.891, 0.0, 10.891], [10.891, 10.891, 0.0]], "lowest_form": ["Pd 0.00 0.00 0.00", "C -0.51 -1.35 -1.35", "C -0.74 1.34 1.34", "Si -2.10 0.30 0.30", "C 1.56 1.21 -1.04", "C 1.56 -1.04 1.21", "Si 0.44 0.07 -2.28", "Si 0.44 -2.28 0.07", "Si 0.40 2.39 0.09", "Si 0.40 0.09 2.39", "Si 2.66 0.08 0.08", "C -2.95 1.22 -1.01", "C -2.95 -1.01 1.22", "C -0.71 1.18 -3.21", "C -0.71 -3.21 1.18", "Si -1.78 2.26 -2.09", "Si -1.78 -2.09 2.26", "C -0.71 3.37 -1.01", "Si -1.84 -2.18 -2.18", "C -0.71 -1.01 3.37", "C 1.54 -1.04 -3.26", "C 1.54 -3.26 -1.04", "Si -1.85 2.34 2.34", "C 1.50 3.38 1.19", "C 1.50 1.19 3.38", "C 3.68 -1.02 -1.02", "Si 2.60 -2.11 -2.11", "C 3.68 1.18 1.18", "Si 2.60 2.29 -2.12", "Si 2.60 -2.12 2.29", "Si 2.58 2.27 2.27", "C -2.90 -1.01 -3.19", "C -2.90 -3.20 -1.01"], "highest_saddle": ["Pd 0.00 0.00 0.00", "C -2.03 0.38 -0.22", "Si -0.57 -1.27 1.55", "Si -0.89 1.46 -1.31", "C 0.39 -2.14 0.04", "Si 1.57 -0.99 -1.20", "Si 1.50 1.29 1.17", "C 0.35 0.20 -2.29", "C 0.32 2.38 -0.01", "C 0.42 0.13 2.38", "C 2.57 0.15 0.01", "Si -2.95 -0.92 -1.13", "Si -2.94 1.28 1.08", "Si -0.75 -3.13 -1.08", "C -1.81 -2.01 -2.17", "Si -0.74 -0.92 -3.30", "Si -0.74 1.25 3.33", "C -1.91 -2.12 2.30", "C -1.82 2.32 2.19", "Si 1.50 -3.16 1.14", "Si -0.75 3.44 1.10", "Si 1.52 -0.96 3.38", "Si 1.46 1.27 -3.31", "Si 1.45 3.43 -1.10", "C -1.92 2.48 -2.32", "Si 3.64 -0.95 1.11", "C 2.55 -2.03 2.21", "C 2.58 -2.07 -2.23", "Si 3.63 1.26 -1.10", "C 2.53 2.34 -2.18", "C 2.55 2.36 2.21", "Si -2.94 -3.14 1.09", "C -4.00 -2.01 0.00"]}, "warnings_in_any_run_including_those_set_aside": {"cutoff_below_recommended": "The cutoff of 420 eV is below the recommended 500 eV.", "lost_moment": "An atom or the cell lost its initial magnetic moment.", "changed_spin": "The magnetic moment of an atom or the cell changed by 0.3 Bohr magnetons between two SCF runs.", "neb_electronic_states": "The barrier may be based on energies from two different electronic states.", "neb_end_point": "The first end point has a residual force of 0.0592 eV/Å, so the barrier from this end point is underestimated."}, "run_times": ["a first look at one charge, with several r²SCAN relaxations side by side, in our DFT code (129 atoms): 181 s on 16 vCPUs (AMD EPYC).", "a stretch of the search, which is many r²SCAN relaxations and elastic bands, in our DFT code, 3 runs (129 to 251 atoms): 1,732 to 6,884 s each on 16 vCPUs (AMD EPYC).", "r²SCAN single point, in our DFT code, 2 runs (129 atoms): 23 s each on 16 vCPUs (AMD EPYC).", "r²SCAN single point, at the higher cutoff and on the finer mesh, in our DFT code, 2 runs (251 atoms): 193 to 250 s each on 16 vCPUs (AMD EPYC).", "relaxations in r²SCAN and then in HSE06, in our DFT code (129 atoms): 211 s on 16 vCPUs (AMD EPYC).", "elastic bands in r²SCAN and then in HSE06, with their ends' relaxations, in our DFT code (129 atoms): 1,379 s on 16 vCPUs (AMD EPYC).", "HSE06 single point, in our DFT code (129 atoms): 136 s on 16 vCPUs (AMD EPYC)."]}